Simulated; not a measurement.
{"formula": "Li4TiO4", "space_group": "Cmcm", "property": "spin–orbit splittings at the band edges", "method": {"name": "r²SCAN with spin–orbit coupling", "program": "dft", "known_error": "In our tests on 11 semiconductors with no atom heavier than tellurium, r²SCAN's split-off energies were typically 5% under the measured ones (in Carrier and Wei, arXiv:cond-mat/0403409), while its gaps are usually too narrow, and its spin splittings have had only one test against measurement (Sakano et al., arXiv:1205.3005)."}, "notes": ["The bands, and so the gap, were made self-consistent with spin–orbit coupling, with no atom moved.", "The crystal has an inversion, which with time reversal keeps every level twofold, so no band's spins are split.", "Coordinates of k are in the reciprocal axes of the conventional cell.", "The remaining notes are on the crystal's structure and ground state.", "In a wide-gap oxide of Ti, V, Nb, Ta, Mo or W, the gap in r²SCAN is typically 0 to 15% below the measured edge of absorption, by our tests."], "caution": "The crystal's structure or ground state is in some doubt; see the notes after the results.", "values": {"r²SCAN_gap_without_the_coupling_eV": 5.2, "r²SCAN_gap_with_the_coupling_eV": 5.2, "valence_top_at": "Γ", "conduction_bottom_at": "near k = (0.58, 0, 0)", "valence_spin_splitting_meV": 0, "valence_spin_splitting_coefficient_α_eV_Å": 0, "conduction_spin_splitting_meV": 0, "conduction_spin_splitting_coefficient_α_eV_Å": 0}, "structure": {"cell": {"a": 7.884, "b": 7.357, "c": 6.12}, "sites": [["Li", "8e", 0.1593, 0, 0], ["Li", "8g", 0.1456, 0.2682, 0.25], ["Ti", "4c", 0, 0.6589, 0.25], ["O", "8f", 0, 0.2031, 0.5016], ["O", "8g", 0.1982, 0.5308, 0.25]], "relaxed_in": "r²SCAN", "starting_structure": "a calculated one from the Materials Project"}, "ground_state": {"method": "r²SCAN", "program": "dft", "energy_above_hull_meV_per_atom": 0, "magnetic_order": "none"}, "notes_on_the_results": {"notes": ["Without the coupling, neither edge is a threefold level that lies clear of the other bands, so no split-off energy is given.", "The remaining notes are on the crystal's structure and ground state.", "Learned potentials relaxed some other structures of this formula and put them higher, and DFT didn't calculate them, so one may still be lower."]}, "run_times": {"this_property": ["r²SCAN+SOC single point with band energies (18 atoms, 54 k-points, with a search for the band edges over many further k-points): 12 s on 16 vCPUs (AMD EPYC)."]}}